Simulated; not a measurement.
{"formula": "Mg2B2O5", "space_group": "P-1", "property": "surface energy and band edges", "of": {"face": "(1 0 -1)", "termination": "O, with Mg at 0.26 Å beneath it as cut"}, "method": {"name": "r²SCAN on a slab, with HSE06 for the band edges that are marked so", "program": "dft", "known_error": "In our tests on ten faces, ionisation energies were on average 0.4 eV off in HSE06 and 0.8 in r²SCAN, and up to 1.1 and 1.7 too low (MgO), and seven faces' affinities 0.3 and 0.4 eV off on average, and up to 0.9 and 1.2; the surface energy is untested."}, "notes": ["The band edges are the crystal's own, and leave out the face's states in the gap.", "The cut breaks 13.8 Mg–O (2.02 to 2.22 Å) bonds per nm², for the two new faces together.", "The slab is bare and stoichiometric. A learned potential (PET-OMat) chose its cut and starting positions, from which r²SCAN relaxed it, with its middle held. A reconstruction may have been missed.", "The remaining notes are on the crystal's structure and ground state.", "The gap in r²SCAN is typically 20 to 30% too narrow, by our tests."], "caution": "Some of these results are doubtful; see the notes after them.", "values": {"surface_energy_J_per_m2": 0.82, "ionisation_energy_eV": 6.6, "electron_affinity_eV": 0.56, "ionisation_energy_hse06_eV": 7.48, "electron_affinity_hse06_eV": 0.3, "gap_at_face_eV": 4.79, "filled_surface_states_above_valence_top_eV": 0.51, "empty_surface_states_below_conduction_bottom_eV": 0.74, "tensile_surface_stress_averaged_over_directions_N_per_m": 0.8, "outer_atoms_move_out_from_slab_middle_A": {"O": -0.12}}, "structure": {"cell": {"a": 3.111, "b": 6.162, "c": 9.202, "alpha": 104.43, "beta": 90.26, "gamma": 92.08}, "sites": [["Mg", "2i", 0.2313, 0.2098, 0.3543], ["Mg", "2i", 0.2657, 0.6271, 0.8973], ["B", "2i", 0.1644, 0.1205, 0.8308], ["B", "2i", 0.1995, 0.6817, 0.3569], ["O", "2i", 0.0632, 0.8618, 0.3001], ["O", "2i", 0.2357, 0.3042, 0.9466], ["O", "2i", 0.2416, 0.4775, 0.2583], ["O", "2i", 0.2708, 0.7249, 0.5053], ["O", "2i", 0.2771, 0.9069, 0.8197]], "relaxed_in": "r²SCAN", "starting_structure": "a measured one from the Crystallography Open Database", "slab": {"atoms": 108, "thickness_A": 17.7, "surface_cell": {"a": 6.16, "b": 9.7, "gamma": 104.4}}}, "ground_state": {"method": "r²SCAN", "program": "dft", "energy_above_hull_meV_per_atom": 0, "magnetic_order": "none"}, "notes_on_the_results": {"notes": ["The lowest of the face's empty states lies only 1.30 eV under the vacuum level, and so may reach well outside the face.", "The gap is wider than any in our tests, so the band edges may be off by more than in those.", "Another cut of this face gives 0.84 J/m²."]}, "run_times": {"this_property": ["The learned potential PET-OMat, first guess at the structure, which DFT may not use (18 atoms): 8 s on 4 vCPUs (Intel Xeon).", "The learned potential PET-OMat, screening and relaxations of candidate slabs, 3 runs (at most 128 atoms): from 1.8 min (1 face) to 11 min (14 faces) on 16 vCPUs (AMD EPYC), summing to 15 min.", "r²SCAN relaxation in a fixed cell, 6 runs (cell with vacuum): from 14 s (72 atoms, 6 k-points, 5 steps) to 42 s (108 atoms, 6 k-points, 5 steps) on 16 vCPUs, summing to 2.7 min.", "r²SCAN relaxation in a fixed cell, 2 runs (cell with vacuum): 32 s (36 atoms, 12 k-points, 5 steps) and 2.2 min (72 atoms, 6 k-points, 7 steps) on 4 vCPUs (Intel Xeon).", "r²SCAN single point, 7 runs: from 7 s (18 atoms, 108 k-points) to 48 s (72 atoms, 8 k-points, cell with vacuum) on 4 vCPUs, summing to 2.7 min.", "r²SCAN single point, 8 runs (cell with vacuum): from 13 s (72 atoms, 4 k-points) to 36 s (108 atoms, 12 k-points) on 16 vCPUs (AMD EPYC), summing to 3.0 min.", "r²SCAN single point with band energies, 4 runs (cell with vacuum): from 32 s (54 atoms, 21 k-points, bands at 29 k-points) to 66 s (108 atoms, 8 k-points, bands at 17 k-points) on 16 vCPUs (AMD EPYC), summing to 3.7 min.", "r²SCAN single point with band energies, 2 runs (18 atoms, bands at 1 k-point): 7 s (30 k-points) and 10 s (48 k-points) on 4 vCPUs (AMD EPYC).", "HSE06 single point with band energies (18 atoms, 30 k-points, bands at 1 k-point): 15 s on 16 vCPUs (AMD EPYC).", "HSE06 single point, 4 runs (cell with vacuum): from 4.7 min (36 atoms, 8 k-points) to 19 min (72 atoms, 4 k-points) on 16 vCPUs (AMD EPYC), summing to 56 min.", "Together these used 22 vCPU-hours.", "These runs were for 4 cuts of its faces together."]}}